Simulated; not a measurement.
{"material": "amorphous Zr₀.₉La₀.₁O₁.₉₅ on SiGe", "family": "amorphous insulators on silicon, germanium and other cubic channels", "design": {"channel": "SiGe", "host": "Zr", "guest": "La", "share": 0.1, "nitrogen": 0}, "what": "band alignment of amorphous Zr₀.₉La₀.₁O₁.₉₅ and SiGe(001), as the mean of 10 stacks", "method": "A stack is periodic, with two abrupt interfaces on SiGe(001), and has no native oxide, interlayer, hydrogen or fixed charge. The insulator has just enough extra anions to take the electrons of the faces' cut bonds. The channel is an unstrained, ordered cell of eight atoms, and not a random alloy. The insulator was melted and quenched between the faces by the learned potential PET-MAD, with every mass set to 25 u, under restraints that keep the channel whole, its back bonds free of anions, the anions apart and the film unpolarised. Then r²SCAN relaxed it for up to about eight steps at one k-point, with the channel's inner planes held, and lined up the two sides by the potentials at their atoms. The insulator's edges are medians over 6 cells of the glass alone, which PET-MAD quenched and r²SCAN relaxed. They are from PBE0 with 1/ε∞ of exact exchange, in one snapshot of PET-MAD's zero-point and 300 K vibrations. The channel's edges are HSE06's at r²SCAN's lattice, with the valence edge raised as spin–orbit coupling raises r²SCAN's. The code is our DFT code, but for the channel's lattice and spin–orbit shift and the glass's ε∞, which are VASP's. The optical permittivity is from r²SCAN in VASP.", "check_against_measurements": {"summary": "This method failed its check, against internal photoemission from one group on 12 channels and photoemission from seven groups on silicon. Between channels, a change in the insulator's conduction edge over the channel's valence edge was 0.68 eV off (root mean square), where 0.5 was allowed and predicting no change gives 0.70. A change of insulator was 0.69 eV off for electrons, against 0.64, and 0.87 for holes, against 0.92. Without silica, both were about twice as far off as predicting no change. Against internal photoemission, the conduction edges of insulators other than silica lay 0.5 eV too low on silicon, on average, and 0.5 eV too high on germanium. Barriers for holes were 0.7 eV too high on average, and Al₂O₃'s and HfO₂'s on silicon 0.9 to 2.3 eV too high. Nine of the alloy channels weren't compared, SiGe among them. The channel's gap, which the barrier for electrons subtracts, is unchecked, as are the density, the permittivity and the bonds.", "properties": {}}, "caveats": ["The potential feels no long-range field, and it sets where the ions near the interface end up, and so the interface's dipole. Melting eight pairs again in r²SCAN moved their mean barriers by up to 0.7 eV, and the standard errors leave that out.", "A stack has a gap if r²SCAN gives it over 0.3 eV at its one k-point. The others are averaged in, and the mean is unsound if they are the majority.", "By our own rule, a cell is partly crystallised if its cations' strongest Bragg peak is over half a perfect crystal's. Glassy ones have 0.15 to 0.4 of it, and some lie between.", "The hybrid's gaps of these glasses can miss those of real films by about 2 eV either way. Silica's is 9.9 eV against a measured 8.9 (Afanas'ev and Stesmans, 2000)."], "percent_of_stacks_with_a_gap": 100.0, "channel_gap_ev": 0.881, "values": {"electron_barrier_ev": 1.502, "hole_barrier_ev": 3.181, "insulator_gap_ev": 5.563, "density_g_cm3": 5.356, "optical_permittivity": 4.471}, "standard_errors_of_sampling": {"electron_barrier_ev": 0.113, "hole_barrier_ev": 0.127, "insulator_gap_ev": 0.111, "density_g_cm3": 0.044, "optical_permittivity": 0.038}, "standard_deviation_between_stacks_ev": 0.312, "with_the_glass_edges_from": {"r2scan": {"electron_barrier_ev": 1.032, "hole_barrier_ev": 2.333}, "hse06": {"electron_barrier_ev": 1.407, "hole_barrier_ev": 3.039}, "dielectric_dependent_pbe0_at_rest": {"electron_barrier_ev": 1.682, "hole_barrier_ev": 3.27}}, "partly_crystallised_but_counted_with_the_rest": {"stacks": "0 of 10", "cells_of_the_glass": "0 of 6"}, "definitions": "The barrier for holes is the channel's valence edge less the insulator's, and that for electrons is the insulator's conduction edge less the channel's. By our own rule, the glass's valence edge passes over one filled level for every 20 anions, which in oxides usually puts it 0.2 to 0.7 eV under the highest, and with nitrogen can put it further. Its conduction edge passes over up to as many empty levels that are spread over fewer than ten atoms.", "run_times": ["r²SCAN and HSE06 on the channel's crystal in our DFT code (8 atoms): 40 s on 16 vCPUs (AMD EPYC).", "melt, quench and vibrations of the glass with PET-MAD, 6 runs (103 atoms): 1,222 to 3,414 s each on 4 vCPUs (AMD EPYC, Intel Xeon).", "r²SCAN relaxation of the glass in our DFT code, 6 runs (103 atoms): 112 to 885 s each on 16 vCPUs (AMD EPYC, Intel Xeon).", "levels of the glass in our DFT code, once with HSE06 and twice with dielectric-dependent PBE0, 6 runs (103 atoms): 249 to 346 s each on 16 vCPUs (AMD EPYC, Intel Xeon).", "melt and quench of the insulator on the channel with PET-MAD, 10 runs (219 atoms): 599 to 1,039 s each on 16 vCPUs (AMD EPYC, Intel Xeon).", "r²SCAN relaxation of the stack in our DFT code, 10 runs (219 atoms): 155 to 654 s each on 16 vCPUs (Intel Xeon)."]}